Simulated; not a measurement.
{"formula": "Sm2Ti2O5S2", "space_group": "I4/mmm", "property": "the band gap in LAK, TASK, mTASK or HLE17, semilocal stand-ins for a hybrid", "method": {"name": "a meta-GGA made for gaps, starting from the crystal as relaxed in r²SCAN", "program": "VASP 6.6.1", "settings": {"functional": "LAK"}, "run_in": "LAK", "in_general": "Each meta-GGA is self-consistent on the ground state's structure and magnetic order, without spin–orbit coupling. Against measured gaps, our mean signed errors for s–p semiconductors and for insulators over 4.5 eV were: TASK +0.1 and −0.5 eV, mTASK +0.4 and +0.5, LAK −0.2 and −2.4, HLE17 −0.3 and −1.7, and r²SCAN −0.6 and −2.5. All were low for oxides with empty d shells, and TASK averaged −0.7 in oxides and fluorides. VASP gives the levels, and our own scripts find the band edges. Any check in GPAW calls Libxc through a wrapper of our own for LAK and HLE17, and makes some of its PAW files afresh.", "caveats": ["Our PAW files hold the 4f electrons of Sm in the core, as those of a trivalent ion, so its 4f moments and levels are left out unless a method treats that shell by name."]}, "structure": {"cell": {"a": 3.816, "c": 23.136}, "sites": [["Sm", "4e", 0, 0, 0.3344], ["Ti", "4e", 0, 0, 0.0776], ["O", "2a", 0, 0, 0], ["O", "8g", 0, 0.5, 0.0972], ["S", "4e", 0, 0, 0.2038]], "relaxed_in": "r²SCAN", "starting_structure": "a measured one from the Crystallography Open Database"}, "values": {"band_gap_in_LAK_in_eV": 1.42, "excess_of_the_least_direct_gap_over_the_band_gap_in_LAK_in_eV": 0}, "notes_on_the_results": {"notes": ["Band gap in LAK, by VASP, on the structure that r²SCAN gave: 1.42 eV, direct, at Γ.", "Band gap in r²SCAN itself, by our DFT code in the ground state: 1.15 eV, direct, at Γ."]}, "run_times": {"this_calculation": ["VASP, LAK ground state and band-edge search (11 atoms, 49 k-points): 3.2 min on 16 vCPUs (Intel Xeon)."]}}